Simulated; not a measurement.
{"formula": "Na2TiVO5", "space_group": "Cmc2_1", "property": "magnetic ground state among collinear orders", "method": {"name": "r²SCAN+U (U = 1.4 eV on Ti and 1 eV on V)", "program": "dft", "known_error": "On oxides and halides with a U in our tests, it told rightly whether a magnet has a net moment or is an antiferromagnet in 158 of 184, missed measured ordered moments by 0.3 μB on average, and gave an order to 10 of 11 that really have none. Its competing phases and elements may have used any of our builds. Put on one zero, their energies agreed within 0.13 meV per atom in nine of ten, but about one magnetic run in fifty ended in another state."}, "notes": ["The moments are spins alone, and a site's is that within a sphere whose radius is about 0.4 of its atom's shortest bond.", "A label such as O5 counts that element's sites, in the structure's order.", "A U can give moments to a compound with one d electron that really has none, as it does the metal SrVO₃, and VO₂, whose ions really pair."], "caution": "Some of these results are doubtful; see the notes after them.", "values": {"magnetic_order": "ferromagnetic", "kind_of_order_is_decided_in_this_method": false, "net_moment_μB_per_formula_unit": 1.0, "magnetisation_T": 0.11, "site_moments_μB": {"V": 0.7, "O5": -0.07}, "list_of_orders": [{"order": "parallel spins", "energy_meV_per_magnetic_atom": 0}, {"order": "spins opposed in none of the V–V pairs at 3.07 Å, half at 5.68 Å and none at 6.30 Å", "energy_meV_per_magnetic_atom": 0.1}, {"order": "spins opposed in none of the V–V pairs at 3.07 Å, all at 5.68 Å and none at 6.30 Å", "energy_meV_per_magnetic_atom": 0.1}, {"order": "spins opposed in none of the V–V pairs at 3.07 Å, none at 5.68 Å and all at 6.30 Å", "energy_meV_per_magnetic_atom": 0.7}, {"order": "spins opposed in all of the V–V pairs at 3.07 Å, all at 5.68 Å and half at 6.30 Å", "energy_meV_per_magnetic_atom": 4.6}]}, "structure": {"cell": {"a": 3.073, "b": 12.229, "c": 11.255}, "sites": [["Na", "4a", 0, 0.0795, 0], ["Na", "4a", 0, 0.1609, 0.3752], ["Ti", "4a", 0, 0.234, 0.6355], ["V", "4a", 0, 0.4682, 0.2292], ["O", "4a", 0, 0.0586, 0.6389], ["O", "4a", 0, 0.2677, 0.0251], ["O", "4a", 0, 0.3075, 0.2481], ["O", "4a", 0, 0.3779, 0.6686], ["O", "4a", 0, 0.4959, 0.8726]], "relaxed_in": "r²SCAN+U (U = 1.4 eV on Ti and 1 eV on V)", "starting_structure": "a calculated one from the Alexandria database"}, "ground_state": {"method": "r²SCAN+U", "program": "dft", "energy_above_hull_meV_per_atom": 45}, "notes_on_the_results": {"notes": ["By their coarse meshes of k-points, the list's energies can be several meV off.", "The magnetic order is undecided, since the lowest states are too close to rank with confidence. One of them has opposed spins and no net moment, and the values are for another.", "This is the lowest state found from 13 collinear starts. The list's distances and energies, per V, are from rougher runs with fewer k-points, on the structure relaxed from parallel spins. In the rougher runs, an opposed order at +2.2 meV per V has a gap in r²SCAN+U that is 0.17 eV wider than parallel spins'. The list leaves out further states, from +0.7 up.", "The electrons with a U may settle in several states, and this is the lowest that a search found in this cell."]}}